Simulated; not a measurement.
{"formula": "Sr2Ca6PtAg", "space_group": "Fm-3m", "property": "plasma frequency and Fermi velocity", "method": {"name": "r²SCAN", "program": "The DFT code and BoltzTraP2 26.3.1", "known_error": "In our tests on 28 metals, its plasma frequencies missed the measured ones by 13% in the median and were mostly too high, most of all in the magnets Fe and FeSn, at 1.7 and 2.6 times the measured."}, "notes": ["BoltzTraP2 interpolated the bands from 145 irreducible k-points. The sums over the Fermi surface are at 300 K, without spin–orbit coupling. The plasma frequency is Drude's, unscreened. All electrons are taken to have one mean free path λ, which isn't calculated. Correlations that make electrons heavier are left out.", "These are the figures of the magnetic order that is given, and can change much with that order.", "The remaining notes are on the crystal's structure and ground state.", "r²SCAN can give a metal moments that are too large, or that the real one lacks, and can choose the wrong order."], "structure": {"cell": {"a": 11.66}, "sites": [["Sr", "8c", 0.25, 0.25, 0.25], ["Ca", "24e", 0.2422, 0, 0], ["Pt", "4a", 0, 0, 0], ["Ag", "4b", 0.5, 0.5, 0.5]], "relaxed_in": "r²SCAN", "starting_structure": "a calculated one from the Alexandria database"}, "values": {"plasma_frequency_eV": 3.3, "rms_fermi_velocity_1e5_m_per_s": 5.1, "resistivity_times_mean_free_path_1e-16_ohm_m2": 24.7, "spin_polarisation_of_current_percent": -8}, "ground_state": {"method": "r²SCAN", "program": "dft", "energy_above_hull_meV_per_atom": 37, "magnetic_order": "ferromagnetic"}, "notes_on_the_results": {"notes": ["The mean plasma frequency is 2.23 eV for the majority spin and 2.43 eV for the minority spin, which add in squares. In these sums the two spins have 0.21 and 0.42 states per eV and atom, with root-mean-square velocities of 5.98 and 4.60 × 10⁵ m/s. With one relaxation time, the current's spin polarisation is 8%, in favour of the minority spin."]}, "run_times": {"this_property": ["r²SCAN single point with band energies, 7 runs (10 atoms, 6×6×6 k-mesh, spin-polarised): from 12 s (bands at 16 k-points) to 50 s (bands at 320 k-points) on 16 vCPUs (AMD EPYC), summing to 3.6 min.", "BoltzTraP2, band interpolation and Boltzmann transport, 4 runs (10 atoms): from 5 s (12 bands, 16 irreducible k-points) to 9 s (13 bands, 145 irreducible k-points) on 4 vCPUs (AMD EPYC), summing to 28 s.", "Together these used 59 vCPU-minutes."]}}